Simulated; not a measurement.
{"formula": "TmNi2B2C", "space_group": "I4/mmm", "property": "sound speeds, the Debye temperature, and rough estimates of the thermal conductivity", "method": {"name": "Christoffel's equation for sound, starting from the crystal as relaxed in rev-vdW-DF2", "program": "VASP 6.6.1", "run_in": "rev-vdW-DF2", "by_quantity": ["Debye temperature, longitudinal speed of sound, transverse speed of sound: rev-vdW-DF2, from the elastic constants"], "in_general": "The elastic constants, from strained cells in the ground state's own method, give the speeds and the Debye temperature. Cahill's model gives the conductivity of a glass, and Slack's formula a rough one for the crystal, with no scattering calculated and the anharmonicity guessed from Poisson's ratio. In our test on 51 measured crystals, with r²SCAN's elastic constants, Slack's was typically off by a factor of 2.6, either way. The ground state's own program gives the stresses. Our own scripts fit the elastic constants to them, and apply the published formulas.", "caveats": ["Our PAW files hold the 4f electrons of Tm in the core, as those of a trivalent ion, so its 4f moments and levels are left out unless a method treats that shell by name."]}, "structure": {"cell": {"a": 3.479, "c": 10.467}, "sites": [["Tm", "2a", 0, 0, 0], ["Ni", "4d", 0, 0.5, 0.25], ["B", "4e", 0, 0, 0.3579], ["C", "2b", 0, 0, 0.5]], "relaxed_in": "rev-vdW-DF2", "starting_structure": "a calculated one from the Materials Project"}, "values": {"longitudinal_sound_speed_of_a_polycrystal_in_km/s": 5.95, "shear_sound_speed_of_a_polycrystal_in_km/s": 3.01, "Debye_mean_of_the_sound_speeds_in_km/s": 3.33, "highest_sound_speed_in_any_direction_in_km/s": 6.63, "lowest_sound_speed_in_any_direction_in_km/s": 2.64, "acoustic_impedance_of_a_polycrystal_in_MRayl": 49.9, "Debye_temperature_from_the_elastic_constants_in_K": 452, "least_lattice_thermal_conductivity_at_300_K_by_Cahill's_model_in_W/(m_K)": 1.17, "lattice_thermal_conductivity_at_300_K_by_Slack's_formula_in_W/(m_K)": null}, "notes_on_the_results": {"notes": ["Sound, from the elastic constants by VASP's rev-vdW-DF2: in a polycrystal 5.95 km/s lengthwise and 3.01 in shear, from a bulk modulus of 195 GPa, a shear modulus of 76.1 GPa and a density of 8.39 g/cm³. Its acoustic impedance is 49.9 MRayl.", "The three waves' speeds in km/s are 5.86, 4.14 and 2.64 along a; 5.92, 2.64 and 2.64 along c. Over all directions they range from 2.64 to 6.63.", "Debye temperature: 452 K, from a mean speed of 3.33 km/s, which is over the single crystal's directions and weights the slowest waves most.", "Cahill's model gives 1.17 W/(m K) at 300 K for the conductivity that its lattice would have as a glass, which is roughly the least that it could have.", "In rev-vdW-DF2 it is a metal, whose electrons carry and scatter heat, so Slack's estimate is left out."]}, "run_times": {"this_calculation": ["The learned potential PET-OMat, finite-difference Hessian to precondition DFT's relaxation, 4 runs (6 atoms): 9 to 10 s each on 4 vCPUs (AMD EPYC), summing to 39 s.", "VASP, rev-vdW-DF2 relaxation in a fixed cell for the elastic constants, 4 runs (6 atoms, 19×19×19 k-mesh, 3 steps): 16 to 60 min each on 16 vCPUs, summing to 2.4 h.", "Together these used 38 vCPU-hours."]}}